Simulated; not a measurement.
{"material": "amorphous SiO₂/largely crystalline HfO₂ with an oxide layer of 50% Bi and 50% Sc, at 3.6×10¹⁴ cations/cm²", "family": "thinner and thicker dipole layers between amorphous silica and largely crystalline hafnia", "design": {"dopant": "Sc", "codopant": "Bi", "share": 50, "cations": 4}, "added_cations_1e14_per_cm2": {"Bi": 1.81, "Sc": 1.81}, "method": "Learned potentials made this structure. NEP89 quenched the two films, and PET-MAD relaxed them, and then, with every mass set to 25 u, melted the middle of the stack at 5000 K, held it at 3200 K for 4.5 ps, cooled it to 1400 K in 9 ps and then to 100 K, and relaxed it. r²SCAN at 500 eV (PAW, Γ point, dipole correction) then relaxed it for up to 12 steps, towards 0.12 eV/Å. Atoms tagged 0 stayed where the potentials put them, and those tagged 2 moved as one body. The undoped stacks' and crystalline oxides' values were calculated beforehand in the DFT code, with the same PAW files. A threshold shift is the vacuum step of a blank, which is the same stack with a layer of HfO₂, less this stack's. The blank's layer has as many cations as this one. What HSE06 adds to the blank is taken from a blank with eight. No cell was tested for whether bonds still join the silica to the hafnia.", "check_against_measurements": "At this dose the method failed its check. With La, Al and Y, mean shifts from the blank were 0.165 V off, where predicting no shift gives 0.166, though the three came out in the measured order. From the stack with no layer, which wasn't the check's zero, they were 0.05 V off. The measured values were interpolated or scaled from other doses, and the other elements and quantities are unchecked at this one. No measured shift was compared for Bi. Measured with Sc alone, in other stacks: −0.05 V for a whole film of its oxide, with fixed charge taken out (Adachi et al., ECS Transactions 11(4), 157, 2007).", "limits": "There is no silicon channel, gate metal or fixed charge, and the layer was put at the interface by hand. The potentials have no explicit long-range electrostatics. PET-MAD's energies favour large dipoles more than r²SCAN's do, so it probably exaggerates differences between layers. The slab's free faces can set its gap. The melt's height is fixed by an assumed volume for each oxide, which the added thickness mostly repeats.", "note": "This is one small glass. Its step scatters from glass to glass by 0.6 to 1.2 V, depending on the layer, so only the mean of many is a prediction. A state's shares are as the DFT code divides it among the atoms, and another division would give other shares.", "zero_of_the_shifts": "The blank only adds HfO₂ to HfO₂, which should shift nothing, yet its vacuum step lies 0.21 ± 0.05 V from that of the stack with no layer, for an unknown cause. So the zero of these shifts is unsure by about that much, and those from the blank were mostly more negative than the measured ones.", "threshold_shift_of_all_cells_V": {"mean": -0.332, "standard_error": 0.062, "cells": 126, "mean_from_the_stack_with_no_layer": -0.119}, "r2SCAN": {"vacuum_step_hafnia_less_silica_eV": -1.424, "slab_gap_eV": 3.381, "highest_filled_state_shares": {"Si": 0.0, "O": 0.94, "Hf": 0.04, "Sc": 0.0, "Bi": 0.01}, "lowest_empty_state_shares": {"Si": 0.01, "O": 0.39, "Hf": 0.15, "Sc": 0.02, "Bi": 0.43}, "threshold_shift_V": -0.74, "largest_force_left_eV_per_angstrom": 0.12, "dopants": {"Bi": {"effective_coordination_number": 3.82, "oxygen_bond_angstrom": 2.227, "share_of_its_oxygens_on_Si": 0.38, "share_of_its_oxygens_on_Hf": 0.75}, "Sc": {"effective_coordination_number": 5.42, "oxygen_bond_angstrom": 2.071, "share_of_its_oxygens_on_Si": 0.6, "share_of_its_oxygens_on_Hf": 0.5}}, "Si_O_Si_bridges": 42, "oxygens_on_one_Si": 12, "O_O_bonds": 0}, "structure_from_the_learned_potentials": {"cell_angstrom": [10.5, 10.5, 27.0], "elements": "Si Si O O Si O Si O O O O O Si O O O Si O O O O Si O O Si O O O O O Si O O O O O O Si O O Si O O O Si O O O O O O Si O Si O O O Si O Si Si O Si Si Si Si Si O Si O Si O O O O Hf O Hf O O Hf O O Hf Hf Hf O Hf Hf O Hf O O O O O O O O Hf Hf O O O Hf Hf O Hf O O O O O Hf O O Hf Hf O O O Hf O O O O O Hf O O O Hf Hf O O O O Hf Hf Hf O O O O O Sc Sc Bi O Bi O O O O", "tags": "1110110010101001010011110011100110001110111001110010000001111010000001102221222211111211211112222121222122122211211222111121112111222122112121211111111111", "positions_angstrom": [[7.97, 8.822, 13.167], [10.284, 5.288, 10.883], [9.32, 7.882, 9.618], [8.092, 8.083, 7.471], [0.234, 2.856, 8.827], [6.568, 8.678, 12.279], [3.524, 4.917, 7.496], [3.116, 3.634, 6.552], [2.892, 0.53, 10.24], [4.098, 6.416, 5.005], [4.573, 3.123, 11.376], [0.769, 2.7, 5.575], [10.214, 8.226, 10.907], [2.774, 8.664, 5.975], [2.64, 6.227, 7.137], [7.688, 1.865, 9.424], [5.498, 5.743, 5.637], [0.14, 4.315, 9.575], [1.29, 6.825, 5.049], [4.812, 10.078, 5.569], [2.011, 7.619, 17.502], [4.485, 4.515, 10.511], [0.516, 4.505, 12.069], [4.346, 1.292, 13.383], [6.309, 0.128, 5.763], [5.06, 5.32, 7.143], [5.137, 9.522, 10.074], [3.696, 5.473, 11.55], [3.631, 4.502, 9.093], [6.863, 2.955, 7.206], [2.055, 2.389, 6.532], [5.118, 1.548, 9.01], [0.48, 6.775, 11.039], [10.346, 6.828, 7.39], [1.585, 2.335, 8.09], [8.13, 5.674, 8.484], [7.802, 7.791, 14.381], [7.698, 1.062, 10.858], [6.268, 1.19, 11.629], [6.619, 6.899, 5.581], [1.342, 0.408, 10.725], [0.349, 1.702, 10.062], [6.78, 7.363, 10.085], [3.594, 10.123, 8.004], [2.75, 7.057, 5.744], [8.63, 5.448, 10.968], [6.06, 4.885, 10.181], [7.713, 9.985, 10.394], [6.418, 1.572, 5.004], [9.166, 7.465, 5.149], [8.794, 1.674, 11.873], [3.431, 10.082, 6.397], [10.021, 4.987, 5.638], [7.791, 7.989, 5.863], [2.642, 0.963, 6.034], [6.151, 4.342, 5.029], [6.517, 0.387, 7.348], [0.583, 7.067, 16.812], [9.296, 8.524, 12.215], [4.231, 0.2, 9.365], [5.35, 2.22, 12.473], [9.66, 3.036, 7.559], [7.356, 5.825, 9.964], [9.029, 7.041, 8.31], [10.364, 6.546, 5.779], [6.956, 3.012, 5.573], [6.589, 1.735, 8.233], [8.534, 3.008, 5.176], [9.867, 3.431, 5.984], [1.188, 0.727, 12.27], [6.52, 8.874, 10.658], [7.341, 9.453, 5.31], [5.748, 7.332, 21.99], [8.14, 9.081, 19.983], [2.94, 0.331, 21.938], [3.037, 2.106, 14.925], [5.419, 2.082, 20.179], [9.557, 0.328, 20.468], [5.747, 0.332, 21.991], [2.89, 9.083, 19.981], [8.247, 7.059, 16.168], [6.565, 3.469, 17.613], [9.792, 3.25, 17.765], [1.342, 2.271, 17.918], [5.994, 3.844, 15.358], [6.891, 9.081, 21.568], [6.805, 5.597, 16.006], [4.991, 2.078, 17.872], [4.306, 7.332, 20.464], [1.232, 5.606, 16.384], [9.986, 9.978, 16.742], [9.845, 2.949, 13.957], [4.357, 7.004, 18.411], [5.419, 5.581, 20.178], [2.89, 2.083, 19.981], [0.498, 0.328, 21.994], [2.89, 5.585, 19.981], [1.389, 0.016, 17.458], [8.188, 3.832, 21.942], [5.83, 5.575, 17.89], [1.643, 5.579, 21.568], [5.747, 3.833, 21.992], [0.168, 9.08, 20.181], [5.146, 9.058, 16.762], [6.893, 5.581, 21.569], [1.643, 2.079, 21.568], [9.183, 1.03, 15.896], [6.892, 2.08, 21.569], [0.498, 3.83, 21.996], [2.938, 3.831, 21.937], [4.396, 5.267, 16.489], [9.452, 5.706, 15.411], [8.14, 2.083, 19.984], [2.839, 5.537, 17.783], [9.825, 7.077, 17.858], [2.94, 7.332, 21.94], [9.555, 7.329, 20.469], [4.307, 3.832, 20.464], [4.36, 3.995, 18.5], [6.684, 0.728, 18.018], [2.051, 2.974, 13.355], [10.006, 3.88, 15.722], [0.168, 5.579, 20.182], [6.455, 2.965, 13.485], [4.126, 3.782, 14.485], [7.033, 7.186, 17.98], [0.167, 2.08, 20.184], [3.084, 9.422, 17.388], [1.701, 4.04, 18.435], [9.46, 0.519, 18.388], [0.499, 7.329, 21.993], [1.644, 9.078, 21.568], [9.556, 3.829, 20.469], [3.262, 10.408, 15.513], [8.189, 7.332, 21.943], [8.189, 0.33, 21.941], [4.183, 0.251, 18.443], [6.626, 9.171, 18.122], [4.307, 0.333, 20.466], [8.198, 2.011, 17.515], [5.418, 9.082, 20.178], [5.41, 1.796, 15.83], [8.14, 5.584, 19.984], [8.128, 9.13, 16.826], [1.164, 2.636, 15.901], [0.28, 2.468, 12.304], [8.262, 1.776, 13.986], [2.517, 5.007, 13.247], [3.199, 2.22, 17.014], [5.286, 10.221, 14.839], [7.99, 3.123, 15.649], [0.707, 9.43, 10.449], [7.936, 10.324, 13.767], [0.093, 8.249, 15.781]]}, "structure_after_r2SCAN": {"cell_angstrom": [10.5, 10.5, 27.0], "elements": "Si Si O O Si O Si O O O O O Si O O O Si O O O O Si O O Si O O O O O Si O O O O O O Si O O Si O O O Si O O O O O O Si O Si O O O Si O Si Si O Si Si Si Si Si O Si O Si O O O O Hf O Hf O O Hf O O Hf Hf Hf O Hf Hf O Hf O O O O O O O O Hf Hf O O O Hf Hf O Hf O O O O O Hf O O Hf Hf O O O Hf O O O O O Hf O O O Hf Hf O O O O Hf Hf Hf O O O O O Sc Sc Bi O Bi O O O O", "tags": "1110110010101001010011110011100110001110111001110010000001111010000001102221222211111211211112222121222122122211211222111121112111222122112121211111111111", "positions_angstrom": [[7.902, 8.741, 13.107], [10.228, 5.285, 10.896], [9.306, 7.892, 9.611], [8.092, 8.083, 7.471], [0.227, 2.84, 8.828], [6.516, 8.577, 12.206], [3.524, 4.917, 7.496], [3.116, 3.634, 6.552], [2.878, 0.528, 10.247], [4.098, 6.416, 5.005], [4.498, 3.094, 11.314], [0.769, 2.7, 5.575], [10.202, 8.214, 10.9], [2.774, 8.664, 5.975], [2.64, 6.227, 7.137], [7.694, 1.842, 9.411], [5.498, 5.743, 5.637], [0.111, 4.277, 9.614], [1.29, 6.825, 5.049], [4.812, 10.078, 5.569], [1.969, 7.484, 17.287], [4.452, 4.513, 10.495], [0.398, 4.525, 12.124], [4.255, 1.22, 13.262], [6.309, 0.128, 5.763], [5.06, 5.32, 7.143], [5.086, 9.501, 10.056], [3.692, 5.473, 11.55], [3.599, 4.509, 9.084], [6.863, 2.955, 7.206], [2.055, 2.389, 6.532], [5.113, 1.547, 8.999], [0.454, 6.758, 11.018], [10.346, 6.828, 7.39], [1.585, 2.335, 8.09], [8.13, 5.674, 8.484], [7.756, 7.675, 14.288], [7.646, 1.008, 10.822], [6.202, 1.149, 11.557], [6.619, 6.899, 5.581], [1.33, 0.395, 10.735], [0.336, 1.67, 10.045], [6.724, 7.342, 9.992], [3.594, 10.123, 8.004], [2.75, 7.057, 5.744], [8.578, 5.458, 10.961], [6.034, 4.858, 10.168], [7.66, 9.941, 10.344], [6.418, 1.572, 5.004], [9.166, 7.465, 5.149], [8.744, 1.579, 11.844], [3.431, 10.082, 6.397], [10.021, 4.987, 5.638], [7.791, 7.989, 5.863], [2.642, 0.963, 6.034], [6.151, 4.342, 5.029], [6.517, 0.387, 7.348], [0.54, 6.935, 16.577], [9.263, 8.516, 12.193], [4.213, 0.208, 9.364], [5.268, 2.172, 12.391], [9.66, 3.036, 7.559], [7.316, 5.811, 9.935], [9.029, 7.041, 8.31], [10.364, 6.546, 5.779], [6.956, 3.012, 5.573], [6.589, 1.735, 8.233], [8.534, 3.008, 5.176], [9.867, 3.431, 5.984], [1.155, 0.724, 12.276], [6.47, 8.834, 10.597], [7.341, 9.453, 5.31], [5.618, 7.18, 21.838], [8.01, 8.929, 19.83], [2.81, 0.179, 21.785], [2.891, 1.987, 14.789], [5.289, 1.93, 20.027], [9.427, 0.176, 20.316], [5.617, 0.18, 21.838], [2.761, 8.93, 19.828], [8.185, 6.932, 16.071], [6.467, 3.321, 17.538], [9.671, 3.129, 17.692], [1.242, 2.137, 17.815], [5.888, 3.746, 15.266], [6.762, 8.929, 21.415], [6.8, 5.445, 15.939], [4.885, 1.928, 17.728], [4.176, 7.18, 20.311], [1.239, 5.484, 16.148], [9.894, 9.853, 16.597], [9.733, 2.874, 13.886], [4.273, 6.824, 18.264], [5.289, 5.429, 20.026], [2.76, 1.93, 19.829], [0.368, 0.176, 21.841], [2.76, 5.433, 19.829], [1.295, -0.1, 17.326], [8.058, 3.68, 21.79], [5.794, 5.428, 17.799], [1.514, 5.426, 21.416], [5.618, 3.68, 21.84], [0.038, 8.928, 20.028], [5.039, 8.934, 16.586], [6.763, 5.429, 21.416], [1.513, 1.927, 21.416], [9.077, 0.906, 15.772], [6.762, 1.928, 21.416], [0.368, 3.677, 21.844], [2.809, 3.679, 21.784], [4.402, 5.106, 16.338], [9.442, 5.627, 15.321], [8.01, 1.93, 19.832], [2.79, 5.387, 17.607], [9.804, 6.957, 17.662], [2.81, 7.18, 21.787], [9.426, 7.177, 20.316], [4.177, 3.68, 20.312], [4.234, 3.846, 18.347], [6.583, 0.582, 17.889], [1.937, 2.965, 13.28], [9.914, 3.774, 15.645], [0.038, 5.427, 20.029], [6.366, 2.909, 13.399], [4.015, 3.657, 14.376], [6.951, 7.064, 17.882], [0.037, 1.928, 20.031], [2.971, 9.316, 17.192], [1.589, 3.93, 18.24], [9.366, 0.373, 18.249], [0.37, 7.177, 21.841], [1.515, 8.926, 21.415], [9.426, 3.677, 20.317], [3.138, 10.308, 15.329], [8.059, 7.18, 21.79], [8.059, 0.178, 21.788], [4.068, 0.108, 18.287], [6.501, 9.036, 17.965], [4.177, 0.181, 20.313], [8.096, 1.877, 17.406], [5.288, 8.93, 20.025], [5.352, 1.665, 15.706], [8.01, 5.431, 19.831], [8.049, 8.992, 16.719], [1.031, 2.484, 15.799], [0.196, 2.466, 12.241], [8.167, 1.686, 13.923], [2.482, 4.986, 13.236], [3.098, 2.076, 16.866], [5.169, 10.108, 14.648], [7.898, 3.015, 15.573], [0.705, 9.413, 10.463], [7.774, 10.233, 13.716], [0.075, 8.172, 15.596]]}, "run_times": ["melt and quench of 2 cells with the learned potential PET-MAD, 64 runs (154 atoms): 2,175 to 4,203 s each on 4 vCPUs (AMD EPYC, Intel Xeon).", "r²SCAN relaxation, 128 runs (154 atoms): 75 to 1,168 s each on 16 vCPUs (AMD EPYC, Intel Xeon).", "HSE06 single point, 4 runs (154 atoms): 345 to 671 s each on 16 vCPUs (AMD EPYC, Intel Xeon)."]}